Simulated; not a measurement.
{"formula": "Mg3ZnO4", "space_group": "Cm", "property": "point defect", "of": {"defect": "O vacancy", "site": ["O", "2a", 0.3032, 0, 0.3046]}, "method": {"name": "HSE06 supercell at one k-point, with the atoms held where r²SCAN left them after a search in PBEsol, and corrected for its size", "program": "VASP 6.6.1, with our DFT code for the band gap and the permittivities, and pydefect 0.10.1 for the correction", "known_error": "Seven anion vacancies' levels were 0.5 eV from measured ones on average."}, "notes": ["The remaining notes are on the crystal's structure and ground state.", "The gap in r²SCAN is typically 20 to 30% too narrow, by our tests."], "caution": "Some of these results are doubtful; see the notes after them.", "structure": {"cell": {"a": 11.656, "b": 3.274, "c": 5.655, "beta": 119}, "sites": [["Mg", "2a", 0, 0, 0], ["Mg", "2a", 0.2488, 0, 0.915], ["Mg", "2a", 0.498, 0, 0.5028], ["Zn", "2a", 0.7461, 0, 0.4172], ["O", "2a", 0.0554, 0, 0.723], ["O", "2a", 0.3032, 0, 0.3046], ["O", "2a", 0.5503, 0, 0.2197], ["O", "2a", 0.8053, 0, 0.8086]], "relaxed_in": "r²SCAN", "starting_structure": "an ordered model of a disordered alloy, made by putting other elements into a structure from the Materials Project or the Crystallography Open Database and relaxing it with the learned potential PET-OMat"}, "values": {"host_band_gap_eV": 4.32, "stable_charges": [2, 1, 0], "further_charges_may_be_stable": true, "transition_levels": [{"charges": "+2/+1", "above_valence_band_eV": 2.22, "below_conduction_band_eV": 2.1}, {"charges": "+1/0", "above_valence_band_eV": 2.32, "below_conduction_band_eV": 2.0}]}, "ground_state": {"method": "r²SCAN", "program": "our DFT code", "energy_above_hull_meV_per_atom": 82, "magnetic_order": "none"}, "notes_on_the_results": {"notes": ["Charges from +2 to 0 were calculated, in a supercell of 72 atoms whose images lie 9.8 Å apart. There, at one mean-value k-point, away from Γ, VASP relaxed eight defect structures with PBEsol, and then, with r²SCAN, the best at each charge that the defect held. A relaxation stops, often at its first step in the second functional, once it is predicted to gain under 4 meV more in the first or 8 meV in the second, and that gain is counted. One that runs out of steps may have up to 50 meV left. The size correction (after Kumagai and Oba) uses a static permittivity of 5.9 to 7.2 by axis. Of three sites it is on the one that is lowest at a charge of +2, by 0.48 and 1.26 eV in PBEsol. Its other charges were started only there, and on another site its levels may differ. Of the four sites that O has, only three were calculated.", "VASP then ran HSE06 on three of the defect's structures and on the perfect cell, with the atoms held. Those are the states that were stable in r²SCAN or might become so, and the hybrid hasn't tested any other charge. The valence-band top is the perfect cell's highest level, moved by r²SCAN's step from its k-point to the true top, and the gap of 4.3 eV is HSE06's by our DFT code.", "As the Fermi level rises through the gap, the defect's charge goes from +2 to +1, then 0. (+2/+1) lies 2.22 eV above the valence-band top and 2.10 eV below the conduction-band bottom. (+1/0) lies 2.32 eV above the valence-band top and 2.00 eV below the conduction-band bottom. No negative state was found to be stable in the gap.", "Counting from the valence-band top, the study from r²SCAN's energies, in the same gap, has (+2/+1) at 2.20 eV; (+1/0) at 2.31 eV.", "At a charge of +2, its 2 nearest Mg (at first 1.98 Å away) move by 0.4 to 0.6 Å outwards, and its 2 nearest Zn (at first 1.99 Å away) move about 0.45 Å outwards. At a charge of +1, with one unpaired electron and 49% of the atoms' spin on two Zn and two O, its 2 nearest Mg (at first 1.98 Å away) move by 0.1 to 0.5 Å outwards, and its 2 nearest Zn (at first 1.99 Å away) move about 0.1 Å outwards. At a charge of 0, its 2 nearest Mg (at first 1.98 Å away) move about 0.05 Å outwards, and its 2 nearest Zn (at first 1.99 Å away) move about 0.25 Å inwards.", "No run was made at a negative charge, since the search stops where PBEsol shows no level of the defect's own for more electrons, so such a state isn't ruled out.", "The charge +1 is stable by only 0.05 eV, which is within this method's error, so it may not be stable at all. HSE06 often makes so wide a gap too narrow, by a few tenths of an eV or, in the widest, by over 2 eV, so levels may lie further from one edge or both than is given, and one just inside the true gap may be missed.", "The remaining notes are on the crystal's structure and ground state.", "Another structure of this formula, one from the Materials Project in space group Pm-3m, lies 60 meV per atom below the crystal."]}, "run_times": {"this_property": ["Our DFT code, r²SCAN single point (8 atoms, 96 k-points): 5 s on 4 vCPUs (AMD EPYC).", "Our DFT code, HSE06 single point (8 atoms, 48 k-points): 14 s on 16 vCPUs (AMD EPYC).", "Our DFT code, r²SCAN single point with band energies (8 atoms, 225 k-points, bands at 4 k-points): 7 s on 4 vCPUs (AMD EPYC).", "Our DFT code, r²SCAN DFPT Γ-point phonons, permittivity and Born charges with their ground state (8 atoms, 96 k-points, further k-points of its own for the field's response): 18 s on 16 vCPUs (Intel Xeon).", "pydefect, finite-size charge corrections, 10 runs: 2 to 3 s each on 4 vCPUs, summing to 22 s.", "Its runs, timed or not, include those on the perfect crystal, and the semilocal search for the defect's structures."]}}